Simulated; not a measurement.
{"title": "The residual resistivity of amorphous IrSi", "composition, at.%": {"Ir": 50.0, "Si": 50.0}, "the perfect crystal": "IrSi (MnP type), Pnma (62)", "series": ["The residual resistivity of amorphous Ir–Si", "The residual resistivity of IrSi (MnP type) as it loses its order", "The residual resistivity of amorphous silicides"], "method": "The Kubo–Greenwood formula, summed by our own script on the levels and velocities of plane-wave PAW DFT in VASP 6.6.1, in r²SCAN, PBEsol and LDA, all on structures that PBEsol relaxed at 400 eV on 2×2×2 k-points. Each method has one self-consistent run on each cell, on 8 other inequivalent k-points, at 400 eV, with a Gaussian smearing of 0.1 eV and the PBE PAW datasets Si and Ir. The runs have no spin, and no moments were tried. A periodic cell conducts perfectly by itself, so each one's conductivity, as a mean over directions, was summed with an added scattering rate η of 0.1 to 0.5 eV (a Lorentzian's half width), and fitted to 1/(ρ + aη) + cη. The result is the cells' mean ρ, and the extrapolation is our own. The atoms are at rest, so it leaves out phonons, as well as grain boundaries, surfaces, spin–orbit coupling and localisation beyond the cell.", "structures found by": "Three glasses of 140 atoms in a cube were quenched on the learned potential PET-MAD-XS, which has no spin, with every mass set to 40 u. Each random packing was held at 4200 K for 4 ps, cooled to 1260 K at a fixed volume, in 20 ps, and then further at zero pressure. The learned potential PET-MAD relaxed its atoms, and PBEsol then relaxed those and its volume. That is a far faster quench than any real one, and a deposited film may be less dense, differently ordered, partly crystalline or of several phases.", "our tests": "We haven't tested the size of the glass's cell, or the speed of its quench.", "lab check": "This method missed its lab check on glasses. r²SCAN (or PBEsol, for one with moments) was off by a factor of 1.5 on average, where our limit for passing is 1.35, against the measured resistivities of 14 amorphous alloys of transition metals with Si, Al or N. It was too low for 12 of them, and sevenfold too low for the richest in Si. It also put two of Ti with Si in the wrong order, among three pairs that differ only in composition. All were of two elements, only one had N, and none had Cu, Ru, Rh, Ir, B, C, O or two transition metals.", "doubts": ["Some of these results are doubtful; see the notes after them."], "results": {"r²SCAN": {"the residual resistivity, in µΩ·cm": 407, "the same from each cell alone, µΩ·cm": [411, 353, 457], "the same from η of 0.2 to 0.6 eV, µΩ·cm": 391, "states at the Fermi level, per eV and atom": 0.25, "the perfect crystal's states there": 0.33, "energy over the perfect crystal, eV per atom": 0.273}, "PBEsol": {"the residual resistivity, in µΩ·cm": 376, "the same from each cell alone, µΩ·cm": [380, 338, 411], "the same from η of 0.2 to 0.6 eV, µΩ·cm": 362, "states at the Fermi level, per eV and atom": 0.28, "the perfect crystal's states there": 0.36, "energy over the perfect crystal, eV per atom": 0.257}, "LDA": {"the residual resistivity, in µΩ·cm": 370, "the same from each cell alone, µΩ·cm": [374, 332, 404], "the same from η of 0.2 to 0.6 eV, µΩ·cm": 356, "states at the Fermi level, per eV and atom": 0.29, "the perfect crystal's states there": 0.36, "energy over the perfect crystal, eV per atom": 0.259}}, "the methods' range, as % of their mean": 10, "each element's rough share of the states at the Fermi level within the atoms' spheres, in r²SCAN, %": {"Ir": 87, "Si": 13}, "the relaxed cells, in PBEsol": {"density, g/cm³": 12.5, "the perfect crystal's density, g/cm³": 13.0, "swelling over the perfect crystal with as many atoms, % by volume (unsure by 0.5 points or more)": 4.0, "shortest and typical distance from an atom of the first element to the nearest of the second, Å": {"Ir–Ir": [2.62, 2.78], "Ir–Si": [2.25, 2.35], "Si–Si": [2.44, 2.67]}}, "the first cell": {"vectors, Å": [[12.702, 0.0, 0.0], [0.0, 12.702, 0.0], [0.0, 0.0, 12.702]], "atoms, Å": [["Si", 7.98, 9.66, 2.54], ["Si", 10.73, 1.08, 10.96], ["Si", 3.25, 10.93, 2.51], ["Si", 6.74, 5.96, 2.7], ["Si", 9.52, 11.49, 5.36], ["Si", 7.24, 3.11, 5.34], ["Si", 7.03, 6.42, 6.45], ["Si", 6.2, 5.08, 11.9], ["Si", 1.33, 11.48, 6.83], ["Si", 12.34, 7.79, 9.2], ["Si", 6.01, 0.92, 4.08], ["Si", 8.61, 1.51, 3.5], ["Si", 5.91, 9.99, 5.16], ["Si", 4.73, 1.84, 9.38], ["Si", 0.1, 6.27, 2.65], ["Si", 7.22, 3.01, 8.23], ["Si", 8.74, 9.1, 10.63], ["Si", 2.99, 6.36, 0.72], ["Si", 3.29, 12.15, 9.03], ["Si", 2.3, 9.67, 9.04], ["Si", 8.63, 12.05, 1.18], ["Si", 3.49, 2.87, 6.17], ["Si", 6.51, 10.24, 8.78], ["Si", 12.02, 0.07, 8.05], ["Si", 4.23, 7.87, 6.04], ["Si", 7.78, 3.28, 0.56], ["Si", 3.76, 1.73, 0.21], ["Si", 12.11, 11.01, 10.9], ["Si", 1.61, 8.73, 5.05], ["Si", 7.79, 3.1, 10.62], ["Si", 4.45, 5.63, 8.73], ["Si", 2.6, 0.75, 4.39], ["Si", 11.92, 7.0, 11.73], ["Si", 2.14, 3.89, 1.45], ["Si", 1.27, 1.01, 11.88], ["Si", 9.15, 4.77, 4.39], ["Si", 3.2, 3.77, 10.46], ["Si", 0.0, 2.92, 2.23], ["Si", 1.07, 9.41, 2.66], ["Si", 8.87, 7.94, 0.51], ["Si", 4.85, 5.62, 4.94], ["Si", 10.34, 4.71, 1.35], ["Si", 10.2, 2.08, 0.87], ["Si", 1.32, 1.95, 7.76], ["Si", 2.91, 9.86, 11.86], ["Si", 8.68, 8.78, 7.0], ["Si", 0.93, 12.21, 2.02], ["Si", 8.06, 0.43, 8.91], ["Si", 12.03, 11.94, 4.22], ["Si", 9.79, 11.12, 9.14], ["Si", 8.78, 5.81, 10.66], ["Si", 11.34, 11.7, 0.8], ["Si", 5.79, 8.07, 9.72], ["Si", 5.96, 8.7, 0.6], ["Si", 2.17, 5.32, 4.51], ["Si", 5.56, 12.03, 1.98], ["Si", 4.55, 7.56, 2.94], ["Si", 9.85, 2.41, 6.65], ["Si", 0.76, 5.73, 7.38], ["Si", 11.44, 3.84, 8.33], ["Si", 10.81, 7.47, 3.87], ["Si", 2.21, 7.15, 10.04], ["Si", 6.46, 12.64, 12.17], ["Si", 11.34, 9.39, 1.88], ["Si", 12.45, 4.24, 10.94], ["Si", 5.28, 3.25, 1.95], ["Si", 12.24, 2.81, 4.73], ["Si", 5.72, 12.4, 6.26], ["Si", 11.88, 9.25, 6.73], ["Si", 9.28, 6.56, 8.17], ["Ir", 3.19, 0.33, 6.89], ["Ir", 1.7, 11.63, 10.78], ["Ir", 4.4, 10.26, 10.03], ["Ir", 11.96, 9.53, 4.38], ["Ir", 10.0, 11.66, 11.58], ["Ir", 10.04, 11.15, 2.85], ["Ir", 10.55, 0.93, 4.85], ["Ir", 10.72, 9.11, 12.1], ["Ir", 9.73, 3.87, 11.7], ["Ir", 10.36, 3.15, 3.14], ["Ir", 5.78, 12.45, 8.62], ["Ir", 3.12, 5.88, 6.74], ["Ir", 10.23, 8.83, 8.8], ["Ir", 7.54, 3.73, 2.89], ["Ir", 5.6, 9.85, 2.77], ["Ir", 3.96, 4.1, 0.01], ["Ir", 7.07, 6.09, 8.87], ["Ir", 7.19, 7.39, 11.45], ["Ir", 0.54, 10.29, 0.56], ["Ir", 2.78, 12.32, 0.59], ["Ir", 11.11, 4.48, 6.0], ["Ir", 6.37, 7.59, 4.49], ["Ir", 8.52, 4.41, 6.91], ["Ir", 0.06, 4.85, 0.82], ["Ir", 4.16, 1.19, 2.57], ["Ir", 6.26, 8.57, 7.22], ["Ir", 0.74, 8.89, 10.9], ["Ir", 5.33, 6.52, 0.81], ["Ir", 1.3, 8.06, 7.42], ["Ir", 8.17, 5.6, 0.71], ["Ir", 0.96, 7.51, 0.6], ["Ir", 9.27, 6.77, 5.63], ["Ir", 5.67, 3.96, 9.86], ["Ir", 3.83, 7.9, 8.53], ["Ir", 11.65, 0.8, 2.27], ["Ir", 1.26, 3.72, 6.21], ["Ir", 2.0, 2.96, 3.64], ["Ir", 1.8, 5.45, 11.47], ["Ir", 5.5, 1.91, 7.05], ["Ir", 5.66, 4.6, 6.93], ["Ir", 1.55, 11.18, 4.26], ["Ir", 12.35, 1.92, 9.49], ["Ir", 3.32, 8.91, 1.26], ["Ir", 8.67, 7.38, 2.83], ["Ir", 0.66, 0.85, 5.75], ["Ir", 6.01, 2.33, 12.1], ["Ir", 10.97, 7.06, 1.32], ["Ir", 11.02, 5.82, 9.8], ["Ir", 9.08, 9.29, 4.7], ["Ir", 9.5, 2.36, 9.14], ["Ir", 3.84, 5.11, 2.76], ["Ir", 9.77, 12.7, 7.37], ["Ir", 4.28, 11.75, 4.57], ["Ir", 12.2, 2.39, 12.39], ["Ir", 7.55, 10.94, 6.64], ["Ir", 2.36, 1.56, 9.83], ["Ir", 0.08, 10.45, 8.6], ["Ir", 5.11, 10.78, 0.05], ["Ir", 5.06, 3.19, 4.41], ["Ir", 11.46, 6.92, 7.18], ["Ir", 1.24, 4.16, 9.01], ["Ir", 7.61, 11.38, 10.42], ["Ir", 8.54, 1.21, 12.1], ["Ir", 7.83, 0.83, 5.62], ["Ir", 7.01, 1.1, 1.8], ["Ir", 0.14, 6.7, 4.95], ["Ir", 3.18, 9.94, 6.39], ["Ir", 7.92, 10.02, 0.04], ["Ir", 2.17, 7.4, 3.16], ["Ir", 4.36, 0.16, 11.08]]}, "notes_on_the_results": {"doubts": ["Above about 300 µΩ·cm, localisation and the functionals' too small gaps matter, so the true value may be far higher."]}, "run_times": ["melting and quenching, on the learned potential PET-MAD-XS, 3 runs (140 atoms): 595 to 825 s each on 4 vCPUs (Intel Xeon).", "relaxations with the learned potential PET-MAD, and not DFT, 4 runs (140 to 200 atoms): 30 to 49 s each on 4 vCPUs (AMD EPYC, Intel Xeon).", "PBEsol relaxation, in VASP, 8 runs (140 to 200 atoms): 1,027 to 2,811 s each on 32 vCPUs (AMD EPYC, Intel Xeon).", "r²SCAN single point with optical matrix elements, in VASP, 6 runs (140 to 200 atoms): 771 to 2,525 s each on 32 vCPUs (AMD EPYC, Intel Xeon).", "PBEsol single point with optical matrix elements, in VASP, 6 runs (140 to 200 atoms): 977 to 1,388 s each on 32 vCPUs (AMD EPYC, Intel Xeon).", "LDA single point with optical matrix elements, in VASP, 6 runs (140 to 200 atoms): 671 to 1,500 s each on 32 vCPUs (AMD EPYC, Intel Xeon)."]}